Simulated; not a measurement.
{"material": "amorphous SiO₂/largely crystalline HfO₂ with an oxide layer of 50% Tc and 50% Yb", "family": "dipole layers between amorphous silica and largely crystalline hafnia", "design": {"dopant": "Tc", "codopant": "Yb", "share": 50}, "added_cations_1e14_per_cm2": {"Tc": 3.63, "Yb": 3.63}, "method": "Learned potentials made this structure. NEP89 quenched the two films, and PET-MAD relaxed them, and then, with every mass set to 25 u, melted the middle of the stack at 5000 K, held it at 3200 K for 4.5 ps, cooled it to 1400 K in 9 ps and then to 100 K, and relaxed it. r²SCAN in VASP at 420 eV (PAW, Γ point, dipole correction) then relaxed it for up to 12 steps, towards 0.12 eV/Å. Atoms tagged 0 stayed where the potentials put them, and those tagged 2 moved as one body. A threshold shift is the vacuum step of a blank, which is the same stack with a layer of HfO₂, less this stack's. The learned potential is poor for open 4f shells, so it melted Lu in place of Yb, and only the DFT relaxation tells the two apart. There Yb is trivalent, with its 4f electrons held in the core, so their levels are left out of the gap. In trials with Tc alone, no chain of bonds joined the silica to the hafnia in 8 of 11 cells. The shift of such a cell is that of two separate faces with the oxide between them, and not of a bonded gate stack. Our DFT code has no PAW file of Eu, Gd or Yb with 4f in the core, so VASP calculated these cells. The undoped ones are our DFT code's.", "check_against_measurements": "This method missed its check: for six elements, differences between mean shifts were 0.32 V off, where 0.25 was allowed and predicting no change gives 0.44. That supports a large change's direction, and not its size. The other quantities are unchecked. No measured shift was compared for Tc. No measured shift was compared for Yb.", "limits": "There is no silicon channel, gate metal or fixed charge, and the layer was put at the interface by hand. The potentials have no explicit long-range electrostatics. PET-MAD's energies favour large dipoles more than r²SCAN's do, so it probably exaggerates differences between layers. The slab's free faces can set its gap. The melt's height is fixed by an assumed volume for each oxide, which the added thickness mostly repeats.", "note": "This is one small glass. Its step scatters from glass to glass by 0.6 to 1.2 V, depending on the layer, so only the mean of many is a prediction. A state's shares are of its weight inside VASP's PAW spheres, and another division would give other shares.", "zero_of_the_shifts": "The blank only adds HfO₂ to HfO₂, which should shift nothing, yet its vacuum step lies 0.26 ± 0.05 V from that of the stack with no layer, for an unknown cause. So the zero of these shifts is unsure by about that much, and those from the blank were mostly more negative than the measured ones.", "r2SCAN": {"vacuum_step_hafnia_less_silica_eV": -0.884, "slab_gap_eV": 1.396, "highest_filled_state_shares": {"Si": 0.0, "O": 0.92, "Hf": 0.07, "Tc": 0.0, "Yb": 0.02}, "lowest_empty_state_shares": {"Si": 0.0, "O": 0.39, "Hf": 0.03, "Tc": 0.58, "Yb": 0.01}, "threshold_shift_V": -0.81, "largest_force_left_eV_per_angstrom": 0.325, "dopants": {"Tc": {"effective_coordination_number": 3.76, "oxygen_bond_angstrom": 1.713, "share_of_its_oxygens_on_Si": 0.12, "share_of_its_oxygens_on_Hf": 0.19}, "Yb": {"effective_coordination_number": 5.26, "oxygen_bond_angstrom": 2.2, "share_of_its_oxygens_on_Si": 0.33, "share_of_its_oxygens_on_Hf": 0.52}}, "Si_O_Si_bridges": 41, "oxygens_on_one_Si": 14, "O_O_bonds": 0}, "structure_from_the_learned_potentials": {"cell_angstrom": [10.5, 10.5, 31.0], "elements": "Si O O O O O Si O O O O O Si Si O Si O O O Si O O O Si O Si Si Si O O Si Si O Si Si Si O O O Si Si O Si O O Si O O O O O Si O Si O O O O Si O Si O Si O O O O O O O O O O O O O O O Hf Hf O O O O O Hf Hf Hf Hf O O O O O O O Hf O Hf Hf O Hf O Hf Hf O O O O O Hf O O O O O O Hf O O O Hf O O Hf Hf O Hf O O Hf O Hf Hf O Hf O O O O O O Hf Hf Tc O Yb O O O Yb O Tc O Tc O O Tc O O O O Yb O Yb O O O O O O O", "tags": "1101111100111111100001001000011101100010000010000010101010100010111001111112221212212121112122112122222122211121121221121211111222122122111222111111111111111111111111111111", "positions_angstrom": [[9.457, 2.143, 11.675], [2.498, 5.882, 13.284], [5.498, 1.942, 7.897], [5.604, 7.101, 10.977], [8.093, 1.266, 11.992], [3.524, 8.153, 9.777], [2.604, 6.87, 9.512], [1.604, 7.466, 15.3], [8.62, 5.064, 6.797], [3.021, 6.167, 8.103], [2.734, 1.109, 12.321], [7.469, 6.231, 18.392], [4.915, 8.501, 10.552], [6.75, 1.156, 12.941], [4.909, 5.341, 12.607], [8.146, 7.298, 17.344], [7.262, 2.339, 14.041], [2.45, 4.68, 5.894], [6.457, 4.384, 8.126], [3.416, 8.642, 6.358], [3.221, 0.674, 7.537], [8.29, 5.647, 9.383], [1.993, 8.897, 7.154], [6.089, 3.212, 7.075], [9.936, 6.078, 11.35], [8.752, 9.887, 7.419], [2.376, 6.126, 6.588], [6.188, 8.374, 7.909], [5.011, 3.895, 6.071], [3.899, 1.668, 10.031], [3.375, 5.154, 12.113], [3.896, 2.042, 11.615], [9.232, 0.253, 6.12], [8.607, 5.172, 10.902], [2.853, 6.619, 14.746], [0.744, 7.982, 7.681], [3.233, 3.182, 7.89], [9.786, 8.64, 7.592], [1.087, 7.473, 9.219], [7.53, 5.58, 7.913], [8.826, 3.444, 6.698], [0.48, 1.343, 7.737], [0.002, 1.269, 6.178], [3.533, 9.895, 5.328], [3.326, 3.546, 11.842], [3.462, 3.5, 6.29], [7.404, 2.807, 6.227], [4.726, 8.61, 7.291], [8.807, 0.345, 8.738], [3.287, 2.171, 5.384], [7.43, 5.519, 11.921], [3.953, 1.818, 8.439], [0.087, 2.007, 12.828], [2.821, 0.724, 5.931], [5.119, 9.812, 16.487], [9.991, 2.781, 5.77], [5.391, 1.768, 12.242], [9.069, 2.975, 8.24], [6.116, 6.381, 12.31], [6.768, 6.92, 7.491], [9.789, 1.638, 8.797], [0.836, 6.633, 6.75], [1.516, 1.491, 13.474], [7.237, 9.408, 7.245], [4.506, 9.433, 11.776], [10.248, 1.689, 10.328], [9.018, 3.662, 11.277], [3.229, 7.18, 5.677], [1.272, 0.677, 5.416], [6.473, 7.373, 13.49], [6.47, 10.317, 13.787], [6.022, 8.932, 9.425], [4.312, 0.318, 19.4], [8.902, 5.347, 22.049], [8.823, 1.969, 21.99], [10.103, 5.402, 25.623], [2.046, 5.408, 25.662], [7.614, 3.66, 23.854], [2.209, 5.317, 20.037], [0.898, 0.152, 25.243], [9.292, 7.1, 20.097], [10.14, 3.652, 23.666], [2.047, 8.901, 25.662], [1.065, 8.993, 21.3], [4.848, 5.414, 25.604], [0.011, 0.177, 21.584], [3.478, 8.906, 24.128], [10.244, 3.652, 21.469], [2.756, 3.472, 16.041], [1.052, 3.717, 16.835], [4.849, 1.913, 25.606], [0.844, 1.95, 21.59], [10.14, 7.154, 23.666], [4.889, 7.158, 23.646], [0.734, 3.97, 19.723], [9.451, 1.992, 17.733], [8.731, 5.41, 24.15], [7.605, 4.714, 15.597], [8.731, 1.91, 24.15], [0.898, 7.154, 25.245], [7.616, 7.162, 23.855], [6.139, 0.162, 25.238], [4.848, 8.911, 25.602], [5.18, 0.838, 17.732], [0.9, 3.653, 25.245], [2.36, 0.154, 23.844], [4.888, 3.657, 23.65], [3.916, 2.15, 16.996], [6.766, 0.078, 21.126], [3.59, 5.468, 21.961], [6.141, 3.661, 25.237], [4.814, 6.961, 17.027], [4.118, 8.887, 21.868], [7.288, 5.411, 25.667], [3.544, 3.928, 19.774], [2.363, 3.657, 23.848], [10.103, 8.91, 25.622], [5.939, 8.666, 14.912], [8.612, 3.738, 19.937], [2.05, 1.903, 25.662], [9.687, 7.595, 13.713], [6.141, 7.161, 25.234], [6.764, 7.454, 21.026], [6.008, 5.124, 21.179], [4.939, 7.019, 21.574], [7.758, 5.686, 20.367], [5.921, 2.412, 20.436], [3.48, 1.906, 24.13], [7.291, 1.913, 25.672], [7.612, 0.163, 23.856], [4.631, 3.622, 21.357], [7.288, 8.913, 25.668], [3.479, 5.409, 24.13], [4.8, 0.242, 21.318], [2.36, 7.157, 23.843], [8.73, 8.912, 24.149], [9.054, 8.971, 22.047], [2.143, 2.656, 14.372], [3.804, 1.854, 22.035], [4.887, 0.16, 23.649], [10.108, 1.903, 25.619], [10.139, 0.15, 23.663], [10.462, 7.378, 21.643], [7.751, 1.758, 20.284], [6.653, 3.349, 15.386], [3.962, 7.885, 14.424], [10.241, 4.68, 18.0], [0.152, 10.052, 17.536], [1.317, 8.266, 12.064], [8.447, 0.15, 16.071], [2.852, 9.339, 13.117], [1.324, 6.243, 18.475], [4.355, 7.965, 18.284], [5.068, 3.751, 14.986], [10.166, 7.703, 12.122], [6.59, 2.448, 16.848], [3.23, 5.401, 15.724], [9.096, 0.327, 17.607], [8.561, 8.738, 18.064], [2.808, 5.824, 10.731], [1.447, 0.039, 14.127], [9.571, 6.584, 16.937], [7.898, 9.002, 20.13], [3.892, 6.896, 19.686], [0.808, 7.845, 17.165], [2.853, 8.728, 17.898], [9.171, 8.822, 11.386], [5.761, 8.716, 18.925], [0.966, 5.586, 21.614], [7.226, 7.768, 16.093], [7.293, 0.624, 18.495], [9.345, 0.277, 19.904]]}, "structure_after_r2SCAN": {"cell_angstrom": [10.5, 10.5, 31.0], "elements": "Si O O O O O Si O O O O O Si Si O Si O O O Si O O O Si O Si Si Si O O Si Si O Si Si Si O O O Si Si O Si O O Si O O O O O Si O Si O O O O Si O Si O Si O O O O O O O O O O O O O O O Hf Hf O O O O O Hf Hf Hf Hf O O O O O O O Hf O Hf Hf O Hf O Hf Hf O O O O O Hf O O O O O O Hf O O O Hf O O Hf Hf O Hf O O Hf O Hf Hf O Hf O O O O O O Hf Hf Tc O Yb O O O Yb O Tc O Tc O O Tc O O O O Yb O Yb O O O O O O O", "tags": "1101111100111111100001001000011101100010000010000010101010100010111001111112221212212121112122112122222122211121121221121211111222122122111222111111111111111111111111111111", "positions_angstrom": [[9.562, 2.303, 11.628], [2.522, 5.902, 13.243], [5.498, 1.942, 7.897], [5.561, 7.057, 10.838], [8.14, 1.536, 11.902], [3.495, 8.193, 9.754], [2.596, 6.898, 9.494], [1.727, 7.835, 14.856], [8.62, 5.064, 6.797], [3.021, 6.167, 8.103], [2.768, 1.167, 12.397], [7.657, 6.675, 18.046], [4.888, 8.509, 10.539], [6.789, 1.363, 12.805], [4.907, 5.396, 12.567], [8.272, 7.8, 17.029], [7.144, 2.565, 13.94], [2.45, 4.68, 5.894], [6.457, 4.384, 8.126], [3.416, 8.642, 6.358], [3.221, 0.674, 7.537], [8.331, 5.708, 9.35], [1.993, 8.897, 7.154], [6.089, 3.212, 7.075], [9.8, 6.363, 11.408], [8.752, 9.887, 7.419], [2.376, 6.126, 6.588], [6.188, 8.374, 7.909], [5.011, 3.895, 6.071], [3.839, 1.631, 10.02], [3.379, 5.177, 12.064], [3.875, 2.074, 11.581], [9.232, 0.253, 6.12], [8.646, 5.277, 10.877], [2.929, 6.765, 14.603], [0.744, 7.982, 7.681], [3.233, 3.182, 7.89], [9.786, 8.64, 7.592], [1.07, 7.476, 9.219], [7.53, 5.58, 7.913], [8.826, 3.444, 6.698], [0.48, 1.343, 7.737], [0.002, 1.269, 6.178], [3.533, 9.895, 5.328], [3.32, 3.582, 11.773], [3.462, 3.5, 6.29], [7.404, 2.807, 6.227], [4.726, 8.61, 7.291], [8.807, 0.345, 8.738], [3.287, 2.171, 5.384], [7.364, 5.414, 11.813], [3.953, 1.818, 8.439], [0.139, 2.11, 12.805], [2.821, 0.724, 5.931], [5.136, 10.051, 16.165], [9.991, 2.781, 5.77], [5.41, 1.887, 12.104], [9.069, 2.975, 8.24], [6.123, 6.392, 12.18], [6.768, 6.92, 7.491], [9.789, 1.638, 8.797], [0.836, 6.633, 6.75], [1.536, 1.612, 13.512], [7.237, 9.408, 7.245], [4.473, 9.367, 11.824], [10.297, 1.732, 10.306], [9.277, 3.851, 11.228], [3.229, 7.18, 5.677], [1.272, 0.677, 5.416], [6.577, 7.471, 13.247], [6.584, 10.477, 13.558], [6.0, 8.968, 9.421], [4.381, 0.756, 19.135], [8.956, 5.963, 21.704], [8.851, 2.593, 21.614], [10.154, 6.035, 25.266], [2.097, 6.041, 25.305], [7.665, 4.293, 23.497], [2.278, 5.97, 19.72], [0.949, 0.786, 24.886], [9.304, 7.714, 19.774], [10.191, 4.285, 23.308], [2.098, 9.534, 25.305], [1.088, 9.62, 20.944], [4.898, 6.047, 25.247], [0.035, 0.785, 21.237], [3.529, 9.54, 23.77], [10.305, 4.245, 21.138], [2.681, 3.732, 15.988], [0.953, 4.097, 16.671], [4.9, 2.546, 25.248], [0.867, 2.553, 21.242], [10.191, 7.787, 23.309], [4.94, 7.792, 23.288], [0.838, 4.6, 19.442], [9.393, 2.467, 17.419], [8.782, 6.043, 23.793], [7.262, 5.126, 15.228], [8.781, 2.543, 23.793], [0.949, 7.788, 24.887], [7.667, 7.795, 23.497], [6.19, 0.795, 24.88], [4.899, 9.544, 25.244], [5.226, 1.123, 17.456], [0.95, 4.286, 24.888], [2.411, 0.787, 23.487], [4.939, 4.29, 23.292], [3.869, 2.38, 16.823], [6.815, 0.724, 20.793], [3.63, 6.092, 21.6], [6.191, 4.294, 24.88], [4.951, 7.311, 16.754], [4.172, 9.504, 21.552], [7.339, 6.045, 25.31], [3.626, 4.6, 19.405], [2.413, 4.29, 23.49], [10.154, 9.543, 25.265], [5.993, 8.839, 14.581], [8.722, 4.359, 19.578], [2.101, 2.536, 25.305], [9.52, 8.207, 13.509], [6.191, 7.794, 24.877], [6.766, 8.06, 20.615], [6.06, 5.754, 20.912], [4.972, 7.633, 21.242], [7.804, 6.284, 20.074], [6.012, 3.081, 20.061], [3.53, 2.539, 23.773], [7.342, 2.546, 25.315], [7.663, 0.796, 23.498], [4.698, 4.243, 20.991], [7.339, 9.546, 25.311], [3.529, 6.042, 23.773], [4.865, 0.852, 21.049], [2.41, 7.79, 23.486], [8.781, 9.545, 23.791], [9.091, 9.6, 21.701], [2.129, 2.828, 14.352], [3.876, 2.495, 21.678], [4.938, 0.793, 23.292], [10.159, 2.537, 25.261], [10.189, 0.783, 23.306], [10.495, 8.005, 21.297], [7.806, 2.36, 19.897], [6.439, 3.679, 15.145], [4.103, 7.914, 14.258], [10.254, 5.289, 17.782], [0.192, 10.553, 17.144], [1.231, 8.533, 11.908], [8.464, 0.629, 15.731], [2.755, 9.385, 13.199], [1.376, 6.873, 18.16], [4.47, 8.473, 17.843], [4.815, 3.879, 14.767], [10.062, 8.064, 11.956], [6.459, 2.922, 16.674], [3.189, 5.678, 15.74], [9.117, 0.794, 17.259], [8.571, 9.273, 17.735], [2.785, 5.858, 10.71], [1.415, 0.179, 14.209], [9.709, 7.164, 16.573], [7.928, 9.618, 19.803], [3.952, 7.559, 19.333], [0.931, 8.413, 16.748], [2.961, 9.197, 17.384], [9.15, 9.095, 11.031], [5.866, 9.236, 18.483], [1.022, 6.264, 21.268], [7.335, 8.167, 15.772], [7.291, 1.084, 18.184], [9.375, 0.847, 19.55]]}, "run_times": ["melt and quench of 2 cells with the learned potential PET-MAD, 64 runs (172 atoms): 3,918 to 6,129 s each on 4 vCPUs (AMD EPYC).", "r²SCAN relaxation in VASP, 125 runs (172 atoms): 1,512 to 23,569 s each on 16 vCPUs (AMD EPYC, Intel Xeon).", "HSE06 single point in VASP, 4 runs (172 atoms): 1,584 to 2,868 s each on 16 vCPUs (AMD EPYC).", "r²SCAN relaxation in VASP, with no result as it passed its time limit, 2 runs: 24,004 s each on 16 vCPUs (AMD EPYC)."]}